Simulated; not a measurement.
{"step": "HN(CH3)2* → CH3NHCH2* + H*", "face": "W(110)", "about": "Part of a network of reactions for the thermal atomic layer deposition of W on itself. The slab was cut from the crystal at rev-vdW-DF2's lattice (a = 3.172 Å), and is 6.7 Å thick, with its lowest 50% of atoms held. In rev-vdW-DF2's tests of this slab with Cl, CO and an adatom, a finer k-mesh than the energies' moved an energy of adsorption by up to 0.04 eV (2.1%), a wider cell (where the site was the same) by 0.010 eV (0.5%), and more held layers by 0.02 eV (0.8%), where the percentages are of those energies' mean size.", "method": "Plane-wave PAW DFT in our DFT code. rev-vdW-DF2 made the structures and vibrations, from starts that learned potentials proposed, and r²SCAN+rVV10, optB88-vdW and RPBE are single points on those structures. optB88-vdW is close kin to rev-vdW-DF2, so their agreement shows little, and RPBE has no dispersion, so it binds large fragments too weakly. A star marks what is adsorbed. Each fragment is alone in its cell on a clean face, where a film that grows is crowded and rough. Energies are electronic, with no zero-point energy unless they say so. The slab is W64, with its lowest 32 atoms held, in a cell of 1.14 nm² by 25 Å, with a dipole correction. Its k-mesh is 3×3 for structures and 3×3 for energies, which are extrapolated from a Gaussian smearing of 0.2 eV. Each energy had a search for lower electronic states. rev-vdW-DF2's also tested for a magnet, and the other methods have spin only where it found one. Wavenumbers are with the slab held still, so by the reduced mass the stretch of a bond to one of its atoms is too low, by up to about half where that atom is much the lighter. Reactants and products are each at their lowest found, and apart, from runs that aren't among those timed here. Free molecules and solids were relaxed in rev-vdW-DF2 too, in cells and meshes of their own, and each method has one cutoff for them and the slab. Atoms count as bonded within 1.22 times the sum of their covalent radii plus 0.1 Å, and hollows of different stacking aren't told apart.", "search": "The learned potential PET-MAD began 18 scans and 40 guesses with the bonds half made, and refined the lowest, which it also tried at 24 other places. Another learned potential climbed from 32 copies of the lowest tops. DFT tried 3 of the lowest paths, and a lower one may exist. Moves between sites and conformers are taken to be faster than the step. One calculator jumped between all these structures, which is the likely cause of any warning on its trajectory's energy.", "known_errors": ["Against 15 barriers of small molecules on Ru, Rh, Ir and NiAl, derived from measurements (three are those of functionals that match molecular beams, one of them RPBE), the mean absolute error was 0.41 eV (46% of the mean size) in rev-vdW-DF2, 0.50 (55%) in r²SCAN+rVV10, 0.35 (39%) in optB88-vdW and 0.16 (18%) in RPBE. On average rev-vdW-DF2 put the 7 from the gas 0.56 eV (77%) too low, the 5 splittings on the surface 0.29 eV (31%) too low and the 3 recombinations 0.28 eV (22%) too high. In rev-vdW-DF2, 29 differences between them of over 0.2 eV (0.87 on average) were 58% off, and 86% had the right sign. So rev-vdW-DF2 missed our pass mark (0.2 eV and 25%, with differences under 50% off and 85% right in sign). RPBE met it. Trends between faces are barely tested. No measured case had a halogen, a precursor or a large ligand, or was on Mo or a silicide.", "A random 162 steps were searched again on PET-MAD alone, about three times as hard and from another seed. In rev-vdW-DF2 its top was over 0.1 eV lower (about 14% of a typical barrier) in 24, and that much higher in 11. Only 10 of the lower ones were converged saddles that lead to the products, and those were at most 0.5 eV lower.", "As a test of the program alone, VASP made r²SCAN+rVV10 single points on the same structures for 1099 steps of smaller fragments without spin. Its barriers differed from our DFT code's by a mean 0.004 eV (0.6% of their mean size), and by at most 0.03."], "outcome": "The top is a saddle that was converged on DFT's forces, with a negative curvature along its mode. DFT relaxations from its two sides gave the structures before and after it. Those could stop at 0.05 eV/Å, so either may be a shelf and no true minimum.", "top_above_the_reactants_eV": {"rev-vdW-DF2": 0.6, "r²SCAN+rVV10": 0.59, "optB88-vdW": 0.69, "RPBE": 0.74, "range": "0.15 eV, 23% of their mean size (0.10 eV without RPBE)"}, "top_above_the_free_molecule_eV": {"rev-vdW-DF2": -0.81, "r²SCAN+rVV10": -0.97, "optB88-vdW": -0.74, "RPBE": 0.18, "range": "1.15 eV, 170% of their mean size (0.23 eV without RPBE)", "signs": "differ, but only by RPBE's"}, "reaction_energy_eV": {"rev-vdW-DF2": -0.74, "r²SCAN+rVV10": -0.94, "optB88-vdW": -0.61, "RPBE": -0.53, "range": "0.41 eV, 58% of their mean size (0.33 eV without RPBE)", "signs": "agree"}, "rates": {"about": "By transition-state theory, at kT/h over the highest in free energy of the top and the two sides, with no tunnelling, diffusion or count of equivalent paths. Where two fragments meet, a constant is per site, and is to be multiplied by both coverages. The adsorbate's atoms vibrate harmonically on a rigid slab, with imaginary modes and those under 50 cm⁻¹ raised to that, which understates the entropy of what is loosely bound.", "°C": [200, 300, 400], "forward": {"rev-vdW-DF2_zero_point_change_to_the_top_eV": -0.16, "rev-vdW-DF2_prefactor_over_the_top_at_300_°C_per_s": "1.3e+12", "log10_rate_constant_per_s": {"rev-vdW-DF2": [7.5, 8.3, 8.9], "r²SCAN+rVV10": [7.5, 8.3, 8.9], "optB88-vdW": [6.4, 7.5, 8.2], "RPBE": [5.9, 7.0, 7.8], "range": [1.6, 1.3, 1.1], "range_without_RPBE": [1.1, 0.8, 0.7]}}, "backward": {"rev-vdW-DF2_zero_point_change_to_the_top_eV": 0.02, "rev-vdW-DF2_prefactor_over_the_top_at_300_°C_per_s": "1.2e+13", "log10_rate_constant_per_s": {"rev-vdW-DF2": [-1.4, 1.1, 3.0], "r²SCAN+rVV10": [-3.5, -0.6, 1.5], "optB88-vdW": [-1.1, 1.4, 3.2], "RPBE": [-0.7, 1.7, 3.4], "range": [2.8, 2.3, 1.9], "range_without_RPBE": [2.4, 2.0, 1.7]}}, "from_the_gas": {"about": "Of an ideal gas that is trapped at every collision, and then either leaves or takes this step, on 15 sites a nm².", "collisions_per_site_and_s_at_10_Pa": [12000.0, 11000.0, 10000.0], "log10_chance_per_collision": {"rev-vdW-DF2": [0.0, 0.0, 0.0], "r²SCAN+rVV10": [0.0, 0.0, 0.0], "optB88-vdW": [0.0, 0.0, 0.0], "RPBE": [-6.0, -5.7, -5.5], "range": [6.0, 5.7, 5.5], "range_without_RPBE": [0.0, 0.0, 0.0]}}}, "in_rev-vdW-DF2": {"apart": {"HN(CH3)2*": "N to 1 W", "CH3NHCH2*": "C to 2 W; N to 1 W", "H*": "H to 3 W"}, "along_the_path": {"before": {"eV_against_the_top_on_the_structures_mesh": -0.6, "parting_C7–H10_Å": 1.1, "bonded": "N to 1 W"}, "top": {"eV_against_the_top_on_the_structures_mesh": 0.0, "parting_C7–H10_Å": 1.46, "bonded": "N to 1 W; C to 1 W; H to 1 W"}, "after": {"eV_against_the_top_on_the_structures_mesh": -0.93, "parting_C7–H10_Å": 2.62, "bonded": "N to 1 W; C to 1 W; H to 3 W"}}, "at_the_top": {"bonds_to_the_slab_Å": {"N5–W(s)": [2.28], "C7–W(s)": [2.43], "H10–W(s)": [1.85]}, "own_bonds_Å": {"C1–N5": 1.48, "N5–C7": 1.48}, "bader_charge_e": -0.29, "bader_charges_e": {"C1": 0.3, "N5": -1.03, "C7": 0.07}, "work_function_eV": {"clean": 5.02, "with_it": 4.13}, "d_band_centre_of_the_bonded_atoms_when_clean_eV": 0.0, "largest_move_of_a_slab_atom_Å": 0.1, "wavenumbers_cm-1": "1059i 71 123 175 220 253 322 354 486 669 721 879 946 1021 1046 1099 1156 1218 1376 1383 1402 1432 1434 1664 2922 2924 2987 3003 3025 3276", "structure_Å": "C1 0.00 0.00 3.30; H2 -1.07 -0.12 3.07; H3 0.49 -0.98 3.22; H4 0.12 0.40 4.32; N5 0.60 0.92 2.31; H6 1.62 0.96 2.47; C7 0.07 2.29 2.39; H8 0.49 2.85 3.24; H9 -1.02 2.25 2.48; H10 0.96 3.03 1.49; W(s) 0.67 0.37 0.09; W(s) -0.24 3.01 0.09"}}, "notes": ["No barrier was sought between the gas and its adsorbed state."], "run_times": ["a search for a fragment's poses with the learned potential PET-MAD (74 atoms): 236 s on 16 vCPUs (Intel Xeon).", "a search for a step's saddles with the learned potential PET-MAD (74 atoms): 599 s on 16 vCPUs (AMD EPYC).", "rev-vdW-DF2 search for a saddle and its ends in our DFT code, with the learned potential PET-MAD choosing the steps (74 atoms): 1,487 s on 16 vCPUs (AMD EPYC).", "rev-vdW-DF2 relaxation of a slab in our DFT code (64 atoms): 78 s on 16 vCPUs (Intel Xeon).", "rev-vdW-DF2 single point on a slab in our DFT code, with a search for lower electronic states, 3 runs (64 to 74 atoms): 122 to 617 s each on 16 vCPUs (AMD EPYC, Intel Xeon).", "r²SCAN+rVV10 single point on a slab in our DFT code, with a search for lower electronic states, 2 runs (64 to 74 atoms): 151 to 190 s each on 16 vCPUs (AMD EPYC).", "optB88-vdW single point on a slab in our DFT code, with a search for lower electronic states, 2 runs (64 to 74 atoms): 45 to 131 s each on 16 vCPUs (AMD EPYC, Intel Xeon).", "RPBE single point on a slab in our DFT code, with a search for lower electronic states, 2 runs (64 to 74 atoms): 29 to 66 s each on 16 vCPUs (AMD EPYC, Intel Xeon).", "searches for saddles and their ends with a learned potential, and not DFT (74 atoms): 15 s on one shared H100.", "rev-vdW-DF2 force constants of an adsorbate by finite differences in our DFT code, 2 runs (74 atoms): 876 to 2,764 s each on 16 vCPUs (AMD EPYC, Intel Xeon)."]}